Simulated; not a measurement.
{"formula": "CaLu2O4", "space_group": "Pnma", "property": "pair of antisites", "of": {"defect": "Ca and Lu on each other's sites", "charge": 0}, "method": {"name": "r²SCAN supercell, relaxed in a fixed cell", "program": "dft", "known_error": "It wasn't checked against measurement; in seven tests a larger cell changed it by up to 0.34 eV, and may change it by more where the two atoms aren't neighbours or leave their sites."}, "notes": ["Two nearby atoms of unlike elements, from among Ca and Lu, were exchanged in a supercell of 112 atoms that repeats every 11.7 Å, and all atoms were relaxed in the fixed cell.", "Only the neutral defect was calculated, though in a crystal with a gap a charged one may cost less.", "An element's sites are numbered in the order in which the structure lists them.", "The remaining notes are on the crystal's structure and ground state.", "The gap in r²SCAN is typically 20 to 30% too narrow, by our tests."], "structure": {"cell": {"a": 9.692, "b": 3.285, "c": 11.549}, "sites": [["Ca", "4c", 0.2454, 0.25, 0.1489], ["Lu", "4c", 0.0769, 0.25, 0.8895], ["Lu", "4c", 0.0786, 0.25, 0.3876], ["O", "4c", 0.0781, 0.25, 0.5801], ["O", "4c", 0.2866, 0.25, 0.8185], ["O", "4c", 0.3685, 0.25, 0.5214], ["O", "4c", 0.491, 0.25, 0.2858]], "relaxed_in": "r²SCAN", "starting_structure": "a measured one from the Crystallography Open Database"}, "values": {"energy_to_exchange_two_nearby_atoms_eV": 0.76}, "ground_state": {"method": "r²SCAN", "program": "dft", "energy_above_hull_meV_per_atom": 32, "magnetic_order": "none"}, "notes_on_the_results": {"notes": ["The cheapest pair is Ca–Lu2 (3.20 Å), whose exchange takes 0.76 eV.", "The mean distance to the atoms that were nearest to each site goes from 2.52 to 2.42 Å with Lu on Ca's site (7 O, which end at 2.31 to 2.49 Å) and from 2.24 to 2.34 Å with Ca on Lu2's site (6 O).", "The crystal's gap in r²SCAN is 4.04 eV, and the swap leaves no level deep in it, and no free electrons or holes.", "A learned potential (PET-OMat) gave DFT its first guesses, and found no other low minimum by pushing the atoms around this pair, leaving aside any in which it goes back. Also relaxed: Ca–Lu2 (3.26 Å), 0.06 eV higher; Ca–Lu1 (3.56 Å), 0.31 eV higher; Ca–Lu1 (3.41 Å), 0.38 eV higher; Ca–Lu1 (3.66 Å), 0.38 eV higher."]}, "run_times": {"this_property": ["The learned potential PET-OMat, relaxations of a supercell with an antisite pair (112 atoms, 5 defect positions): 46 s on 16 vCPUs (Intel Xeon).", "r²SCAN relaxation in a fixed cell, 6 runs (112 atoms, 4 k-points): from 59 s (4 steps) to 1.7 min (6 steps) on 16 vCPUs (AMD EPYC), summing to 7.3 min.", "r²SCAN single point, 12 runs (112 atoms): from 66 s (4 k-points, spin-polarised) to 2.0 min (16 k-points) on 16 vCPUs (AMD EPYC), summing to 17 min.", "r²SCAN single point, 2 runs (28 atoms): 18 s (16 k-points) and 34 s (64 k-points) on 4 vCPUs (AMD EPYC).", "Together these used 6.8 vCPU-hours.", "Its runs, timed or not, include those on the perfect crystal."]}}